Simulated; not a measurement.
{"formula": "BaAu4Sb4", "space_group": "P4_2/n", "property": "orbital make-up of the electronic states", "method": {"name": "r²SCAN+rVV10, with Löwdin's projections of the states", "program": "our DFT code", "known_error": "In our tests on 61 crystals, our DFT code and VASP agreed within 0.05 eV on a centre and 1 point on a share nine times in ten, but another choice of orbitals often changes a share by 10 to 60% of itself, and typically moves a centre by 0.1 eV, or by 0.3 for an early metal's d and 0.7 for a metal's p."}, "notes": ["Our DFT code projects the states on free atoms' orbitals, made orthogonal by Löwdin's method, and our own script averages over energy, so counts and shares are approximate.", "A shell's centre is the mean energy of the middle 80% of its filled states, over all its element's atoms, and its marks are the means around their 10% and 90% points. Its count includes its share of the bonds, so a formally empty shell has one too.", "Energies are from the Fermi level, and states are counted down to −12 eV, or −17 for Ba 5p, Sb 5s and Sb 5p. A shell may have gaps between its marks, so its centre is a mean and needn't be a level. Weight in a distant band can pull a mark far out, and the centre too.", "Densities of states are of both spins, and are converged to about 5%, except beside narrow peaks and in dips. Those at the Fermi level are averaged over about 0.1 eV, so beside a steep edge they take in its tail.", "The rest of the states lies in shells that aren't named, such as most elements' outer s, or in no orbital, as between the atoms. Most metals' empty p shells aren't projected on, so their neighbours' counts and shares take in part of that weight.", "The empty d shell of Ba is projected on for the shares, and not for the counts.", "The d shell of Ba is wide enough to take in part of the neighbours' states, so its weight at the Fermi level can be too high.", "These states are calculated without spin–orbit coupling, which would split Au 5d, Ba 5p and Sb 5p."], "values": {"filled_shells": {"Ba 5p": {"electrons_per_atom": 6.0, "centre_eV": -14.1, "lower_mark_eV": -14.2, "upper_mark_eV": -13.7}, "Au 5d": {"electrons_per_atom": 9.7, "centre_eV": -4.76, "lower_mark_eV": -6.1, "upper_mark_eV": -3.4}, "Sb 5s": {"electrons_per_atom": 1.8, "centre_eV": -9.3, "lower_mark_eV": -11.3, "upper_mark_eV": -2.9}, "Sb 5p": {"electrons_per_atom": 3.6, "centre_eV": -3.31, "lower_mark_eV": -6.8, "upper_mark_eV": -0.6}}, "states_at_the_fermi_level_per_eV_per_atom": 0.3, "mean_states_per_eV_per_atom_in_ranges_from_the_fermi_level": {"−1.5 to 0 eV": 0.44, "−0.3 to 0 eV": 0.38, "0 to 0.3 eV": 0.24, "0 to 1.5 eV": 0.31}, "shares_at_the_fermi_level_percent": {"Sb 5p": 62, "Au 5d": 13, "Ba 5d": 8, "Sb 5s": 4, "the rest": 13}, "states_at_the_fermi_level_per_eV_per_atom_of_its_element": {"Ba 5d": 0.22, "Au 5d": 0.087, "Sb 5s": 0.024, "Sb 5p": 0.42}}, "structure": {"origin_choice": 2, "cell": {"a": 9.08, "c": 5.802}, "sites": [["Ba", "2a", 0.25, 0.25, 0.25], ["Au", "8g", 0.0389, 0.6193, 0.146], ["Sb", "8g", 0.0956, 0.6144, 0.6394]], "relaxed_in": "r²SCAN+rVV10", "starting_structure": "a calculated one from the Alexandria database"}, "ground_state": {"method": "r²SCAN+rVV10", "program": "our DFT code", "energy_above_hull_meV_per_atom": 108, "magnetic_order": "none"}, "notes_on_the_results": {"notes": ["Within 1.5 eV of the Fermi level the density of states, per eV and atom and averaged over about 0.1 eV, is highest (0.55) at the upper end of that range. Within 1.5 eV of the Fermi level it is lowest (0.20) at +0.30 eV."]}, "run_times": {"this_property": ["Our DFT code, r²SCAN+rVV10 single point with density of states, 2 runs (18 atoms, 96 k-points, 768-point k-mesh for the density of states): 1.8 to 2.5 min each on 16 vCPUs (Intel Xeon).", "Of these, the runs added for the analysis of the shells (methods run: r²SCAN+rVV10) used 28 vCPU-minutes.", "Of these, the runs added for the analysis of the Fermi level (methods run: r²SCAN+rVV10) used 39 vCPU-minutes.", "A calculation may also rest on runs that weren't added for it."]}}